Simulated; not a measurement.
{"material": "amorphous SiO₂/largely crystalline HfO₂ with an oxide layer of 50% Hg and 50% Mo", "family": "dipole layers between amorphous silica and largely crystalline hafnia", "design": {"dopant": "Mo", "codopant": "Hg", "share": 50}, "added_cations_1e14_per_cm2": {"Hg": 3.63, "Mo": 3.63}, "method": "Learned potentials made this structure. NEP89 quenched the two films, and PET-MAD relaxed them, and then, with every mass set to 25 u, melted the middle of the stack at 5000 K, held it at 3200 K for 4.5 ps, cooled it to 1400 K in 9 ps and then to 100 K, and relaxed it. r²SCAN at 500 eV (PAW, Γ point, dipole correction) then relaxed it for up to 12 steps, towards 0.12 eV/Å. Atoms tagged 0 stayed where the potentials put them, and those tagged 2 moved as one body. The undoped stacks' and crystalline oxides' values were calculated beforehand in the DFT code, with the same PAW files. A threshold shift is the vacuum step of a blank, which is the same stack with a layer of HfO₂, less this stack's.", "check_against_measurements": "This method missed its check: for six elements, differences between mean shifts were 0.32 V off, where 0.25 was allowed and predicting no change gives 0.44. That supports a large change's direction, and not its size. The other quantities are unchecked. No measured shift was compared for Hg. No measured shift was compared for Mo.", "limits": "There is no silicon channel, gate metal or fixed charge, and the layer was put at the interface by hand. The potentials have no explicit long-range electrostatics. PET-MAD's energies favour large dipoles more than r²SCAN's do, so it probably exaggerates differences between layers. The slab's free faces can set its gap. The melt's height is fixed by an assumed volume for each oxide, which the added thickness mostly repeats.", "note": "This is one small glass. Its step scatters from glass to glass by 0.6 to 1.2 V, depending on the layer, so only the mean of many is a prediction. A state's shares are as the DFT code divides it among the atoms, and another division would give other shares.", "zero_of_the_shifts": "The blank only adds HfO₂ to HfO₂, which should shift nothing, yet its vacuum step lies 0.26 ± 0.05 V from that of the stack with no layer, for an unknown cause. So the zero of these shifts is unsure by about that much, and those from the blank were mostly more negative than the measured ones.", "threshold_shift_of_all_cells_V": {"mean": -0.669, "standard_error": 0.073, "cells": 98, "mean_from_the_stack_with_no_layer": -0.416}, "r2SCAN": {"vacuum_step_hafnia_less_silica_eV": -0.326, "slab_gap_eV": 0.83, "highest_filled_state_shares": {"O": 0.95, "Si": 0.0, "Hf": 0.05, "Hg": 0.0, "Mo": 0.0}, "lowest_empty_state_shares": {"O": 0.47, "Si": 0.01, "Hf": 0.03, "Hg": 0.48, "Mo": 0.02}, "threshold_shift_V": -1.089, "largest_force_left_eV_per_angstrom": 0.471, "dopants": {"Hg": {"effective_coordination_number": 2.67, "oxygen_bond_angstrom": 2.114, "share_of_its_oxygens_on_Si": 0.3, "share_of_its_oxygens_on_Hf": 0.7}, "Mo": {"effective_coordination_number": 4.11, "oxygen_bond_angstrom": 1.795, "share_of_its_oxygens_on_Si": 0.19, "share_of_its_oxygens_on_Hf": 0.38}}, "Si_O_Si_bridges": 45, "oxygens_on_one_Si": 6, "O_O_bonds": 0}, "structure_from_the_learned_potentials": {"cell_angstrom": [10.5, 10.5, 30.0], "elements": "O O O O O Si Si O Si Si Si O Si Si O O O Si O Si Si O O Si Si Si O O O O O Si O O O O O O O O Si O O O Si O O O O O O O O Si O O O Si Si O Si Si Si O Si O Si O O O O O Hf O O O Hf O Hf O O O O O O O Hf O O O Hf Hf O O O O Hf O O O O O O Hf Hf O Hf O Hf O O Hf O O Hf Hf O O Hf O Hf O Hf O Hf O Hf O O Hf O Hf O O Hf O O O O O O O Hf Hf O O O O O O O Hg Mo O O Mo Hg Mo O O O Hg Mo O O O Hg O", "tags": "101011000000111100101101001100010011001110100001010111001011010010110110211222221212112212212221212111111112222111222112211211122212121221211211111111111111111111111111", "positions_angstrom": [[9.799, 7.379, 10.493], [6.463, 9.793, 5.326], [8.537, 5.986, 12.32], [7.145, 3.904, 5.707], [4.503, 7.025, 10.824], [9.325, 0.776, 9.088], [5.062, 9.721, 6.164], [4.737, 3.018, 6.25], [2.286, 0.317, 6.244], [1.471, 7.931, 7.513], [6.609, 5.971, 8.6], [3.157, 4.156, 7.98], [1.696, 5.228, 13.13], [9.763, 5.959, 11.266], [1.301, 8.216, 9.106], [3.218, 5.428, 12.501], [5.326, 6.929, 8.225], [5.747, 4.28, 6.442], [1.713, 6.145, 14.459], [3.699, 2.698, 7.44], [0.263, 8.668, 10.262], [4.611, 4.151, 10.558], [3.79, 0.089, 5.608], [3.811, 5.552, 10.984], [8.681, 3.822, 6.275], [6.807, 9.943, 8.594], [9.887, 9.962, 9.825], [4.664, 9.488, 11.823], [4.597, 8.189, 6.055], [6.177, 4.528, 7.993], [0.676, 4.201, 8.619], [4.094, 2.595, 10.204], [8.748, 3.639, 7.895], [8.982, 10.395, 5.387], [1.068, 2.616, 17.425], [6.898, 5.914, 10.183], [1.889, 9.407, 6.956], [8.011, 6.479, 7.879], [9.755, 2.169, 9.796], [7.678, 0.706, 9.115], [2.14, 4.209, 9.223], [4.516, 2.015, 8.659], [7.367, 10.211, 16.187], [9.978, 0.842, 7.604], [9.97, 1.032, 5.988], [5.452, 10.163, 7.704], [8.366, 7.775, 5.564], [2.464, 2.866, 10.111], [2.732, 6.909, 7.261], [1.017, 9.058, 11.628], [0.962, 0.732, 5.38], [2.634, 0.237, 12.823], [4.464, 1.579, 11.413], [1.28, 9.866, 13.02], [9.45, 2.54, 5.628], [2.49, 1.681, 7.118], [6.6, 7.713, 12.072], [7.912, 9.303, 5.905], [5.483, 8.346, 11.073], [6.299, 9.0, 9.825], [9.066, 6.73, 6.619], [7.032, 6.17, 11.791], [4.341, 6.862, 6.916], [4.889, 5.607, 6.01], [4.22, 0.375, 12.549], [9.337, 5.275, 5.937], [9.745, 3.66, 9.164], [4.918, 0.614, 13.971], [0.046, 7.358, 6.949], [2.488, 5.56, 10.028], [9.385, 4.722, 10.304], [7.828, 9.237, 7.539], [9.61, 9.433, 23.134], [9.416, 2.46, 21.076], [0.619, 5.752, 12.071], [0.223, 0.683, 22.854], [6.942, 7.683, 24.225], [5.79, 2.433, 24.664], [4.351, 2.431, 23.144], [2.982, 9.425, 24.606], [6.786, 4.885, 15.838], [0.538, 5.934, 24.67], [4.319, 3.957, 19.087], [5.791, 5.936, 24.664], [9.479, 5.934, 21.075], [1.836, 7.57, 16.824], [6.943, 4.184, 24.23], [2.981, 5.928, 24.618], [4.102, 9.443, 21.055], [0.224, 4.181, 22.857], [9.608, 2.433, 23.136], [2.552, 7.663, 20.576], [2.945, 0.682, 22.659], [5.471, 4.181, 22.848], [2.982, 2.424, 24.623], [9.224, 1.341, 18.614], [9.609, 5.933, 23.132], [4.134, 2.386, 21.123], [0.539, 2.43, 24.674], [7.04, 2.692, 20.423], [6.455, 0.301, 19.813], [3.855, 0.726, 19.122], [7.508, 7.422, 16.533], [8.406, 5.382, 17.172], [8.367, 4.27, 20.428], [8.489, 9.257, 18.572], [5.022, 9.476, 19.203], [5.472, 7.679, 22.838], [4.354, 5.929, 23.143], [2.948, 7.669, 22.658], [8.23, 2.437, 24.602], [8.322, 7.518, 20.309], [4.401, 2.72, 15.801], [4.185, 5.921, 21.029], [1.691, 7.678, 24.243], [1.689, 4.178, 24.25], [8.198, 4.183, 22.645], [1.768, 5.842, 20.24], [5.391, 6.149, 19.42], [8.198, 0.687, 22.645], [6.939, 0.684, 24.227], [6.79, 4.801, 18.417], [2.528, 0.678, 20.612], [8.23, 9.434, 24.594], [2.77, 4.134, 20.518], [1.694, 2.474, 20.335], [5.688, 0.976, 15.863], [2.946, 4.171, 22.666], [0.54, 9.431, 24.671], [4.355, 9.43, 23.136], [9.275, 3.979, 18.594], [1.691, 0.679, 24.245], [6.394, 7.956, 19.489], [0.226, 7.684, 22.849], [5.401, 4.167, 17.017], [5.791, 9.433, 24.657], [8.23, 5.937, 24.597], [1.585, 9.415, 20.362], [8.201, 7.681, 22.642], [3.857, 7.76, 19.08], [9.082, 9.448, 21.003], [5.469, 0.683, 22.842], [8.377, 0.811, 20.408], [5.383, 2.148, 19.53], [9.285, 3.808, 16.172], [9.995, 6.331, 15.957], [1.412, 3.673, 13.452], [0.188, 0.475, 13.4], [8.856, 2.488, 12.972], [4.951, 9.883, 17.112], [1.37, 8.762, 14.206], [4.574, 7.917, 16.365], [8.358, 8.925, 16.874], [9.972, 8.874, 16.035], [6.065, 5.208, 12.666], [0.787, 7.448, 15.515], [2.824, 3.042, 14.673], [9.874, 2.509, 17.332], [8.919, 6.687, 18.618], [4.602, 5.926, 17.434], [9.658, 1.287, 15.855], [4.954, 6.593, 14.195], [9.033, 1.144, 14.044], [8.093, 10.336, 13.508], [5.971, 2.169, 17.563], [7.215, 1.936, 14.927], [6.828, 3.627, 13.821], [7.0, 5.837, 20.671]]}, "structure_after_r2SCAN": {"cell_angstrom": [10.5, 10.5, 30.0], "elements": "O O O O O Si Si O Si Si Si O Si Si O O O Si O Si Si O O Si Si Si O O O O O Si O O O O O O O O Si O O O Si O O O O O O O O Si O O O Si Si O Si Si Si O Si O Si O O O O O Hf O O O Hf O Hf O O O O O O O Hf O O O Hf Hf O O O O Hf O O O O O O Hf Hf O Hf O Hf O O Hf O O Hf Hf O O Hf O Hf O Hf O Hf O Hf O O Hf O Hf O O Hf O O O O O O O Hf Hf O O O O O O O Hg Mo O O Mo Hg Mo O O O Hg Mo O O O Hg O", "tags": "101011000000111100101101001100010011001110100001010111001011010010110110211222221212112212212221212111111112222111222112211211122212121221211211111111111111111111111111", "positions_angstrom": [[9.734, 7.405, 10.428], [6.463, 9.793, 5.326], [8.516, 6.056, 12.301], [7.145, 3.904, 5.707], [4.492, 7.053, 10.813], [9.313, 0.795, 9.081], [5.062, 9.721, 6.164], [4.737, 3.018, 6.25], [2.286, 0.317, 6.244], [1.471, 7.931, 7.513], [6.609, 5.971, 8.6], [3.157, 4.156, 7.98], [1.689, 5.35, 13.106], [9.75, 6.012, 11.244], [1.292, 8.218, 9.097], [3.196, 5.392, 12.474], [5.326, 6.929, 8.225], [5.747, 4.28, 6.442], [1.825, 6.341, 14.393], [3.699, 2.698, 7.44], [0.23, 8.673, 10.222], [4.643, 4.206, 10.528], [3.79, 0.089, 5.608], [3.803, 5.578, 10.984], [8.681, 3.822, 6.275], [6.807, 9.943, 8.594], [9.867, 9.975, 9.808], [4.622, 9.539, 11.749], [4.597, 8.189, 6.055], [6.177, 4.528, 7.993], [0.676, 4.201, 8.619], [4.126, 2.653, 10.176], [8.748, 3.639, 7.895], [8.982, 10.395, 5.387], [1.058, 2.711, 16.923], [6.908, 5.959, 10.173], [1.889, 9.407, 6.956], [8.011, 6.479, 7.879], [9.753, 2.18, 9.796], [7.667, 0.722, 9.099], [2.141, 4.229, 9.221], [4.516, 2.015, 8.659], [7.251, 10.303, 16.02], [9.978, 0.842, 7.604], [9.97, 1.032, 5.988], [5.452, 10.163, 7.704], [8.366, 7.775, 5.564], [2.493, 2.904, 10.126], [2.732, 6.909, 7.261], [0.996, 9.026, 11.585], [0.962, 0.732, 5.38], [2.577, 0.403, 12.539], [4.564, 1.656, 11.368], [1.308, 9.963, 12.868], [9.45, 2.54, 5.628], [2.49, 1.681, 7.118], [6.55, 7.76, 12.113], [7.912, 9.303, 5.905], [5.446, 8.377, 11.053], [6.325, 8.986, 9.826], [9.066, 6.73, 6.619], [7.016, 6.222, 11.758], [4.341, 6.862, 6.916], [4.889, 5.607, 6.01], [4.18, 0.446, 12.423], [9.337, 5.275, 5.937], [9.744, 3.671, 9.169], [4.792, 0.622, 13.885], [0.046, 7.358, 6.949], [2.492, 5.587, 10.006], [9.4, 4.739, 10.318], [7.828, 9.237, 7.539], [9.815, 9.65, 22.879], [9.641, 2.678, 20.799], [0.608, 5.924, 12.067], [0.428, 0.9, 22.599], [7.147, 7.899, 23.97], [5.995, 2.65, 24.409], [4.556, 2.648, 22.89], [3.187, 9.641, 24.352], [6.749, 5.007, 15.481], [0.743, 6.15, 24.415], [4.472, 4.226, 18.753], [5.996, 6.153, 24.409], [9.685, 6.148, 20.805], [1.773, 7.913, 16.744], [7.148, 4.4, 23.975], [3.186, 6.144, 24.363], [4.34, 9.641, 20.782], [0.429, 4.398, 22.602], [9.812, 2.65, 22.882], [2.755, 7.862, 20.343], [3.15, 0.898, 22.404], [5.676, 4.398, 22.593], [3.187, 2.64, 24.368], [9.33, 1.494, 18.34], [9.814, 6.15, 22.878], [4.341, 2.637, 20.835], [0.744, 2.647, 24.419], [7.244, 2.933, 20.142], [6.668, 0.531, 19.484], [4.083, 0.937, 18.865], [7.556, 7.512, 16.212], [8.491, 5.517, 16.93], [8.649, 4.446, 20.231], [8.872, 9.339, 18.096], [5.222, 9.692, 19.007], [5.677, 7.896, 22.584], [4.558, 6.146, 22.889], [3.153, 7.886, 22.403], [8.434, 2.654, 24.347], [8.52, 7.704, 20.08], [4.328, 2.811, 15.637], [4.392, 6.109, 20.767], [1.896, 7.895, 23.988], [1.894, 4.395, 23.995], [8.403, 4.4, 22.39], [1.96, 6.072, 20.012], [5.622, 6.344, 19.216], [8.403, 0.904, 22.39], [7.144, 0.9, 23.972], [6.761, 5.114, 17.999], [2.74, 0.916, 20.361], [8.434, 9.65, 24.34], [2.955, 4.362, 20.286], [1.91, 2.693, 20.031], [5.612, 1.107, 15.674], [3.151, 4.388, 22.411], [0.744, 9.648, 24.416], [4.56, 9.646, 22.881], [9.3, 4.095, 18.279], [1.896, 0.896, 23.99], [6.622, 8.18, 19.21], [0.431, 7.9, 22.594], [5.33, 4.297, 16.748], [5.996, 9.65, 24.402], [8.435, 6.154, 24.342], [1.832, 9.631, 20.085], [8.405, 7.898, 22.387], [4.092, 7.91, 18.822], [9.22, 9.656, 20.676], [5.674, 0.9, 22.588], [8.552, 1.042, 20.194], [5.59, 2.372, 19.277], [9.212, 3.91, 15.858], [10.067, 6.531, 15.786], [1.21, 3.864, 13.511], [0.142, 0.504, 13.215], [8.763, 2.449, 12.666], [4.803, 10.0, 16.805], [1.586, 8.956, 14.108], [4.421, 8.046, 16.437], [8.433, 9.086, 16.469], [9.914, 9.049, 15.429], [6.011, 5.311, 12.633], [0.866, 7.652, 15.346], [2.648, 3.139, 14.653], [9.858, 2.607, 16.977], [8.994, 6.771, 18.382], [4.38, 6.08, 16.813], [9.501, 1.336, 15.593], [6.082, 6.858, 14.505], [8.95, 1.135, 13.754], [8.01, 10.31, 13.248], [6.085, 2.404, 17.278], [7.113, 1.945, 14.606], [6.656, 3.562, 13.493], [7.182, 6.013, 20.4]]}, "run_times": ["melt and quench of 2 cells with the learned potential PET-MAD, 64 runs (168 atoms): 3,523 to 6,731 s each on 4 vCPUs (AMD EPYC, Intel Xeon).", "r²SCAN relaxation, 121 runs (168 atoms): 166 to 1,417 s each on 16 vCPUs (AMD EPYC, Intel Xeon).", "HSE06 single point, 3 runs (168 atoms): 482 to 1,076 s each on 16 vCPUs (AMD EPYC, Intel Xeon)."]}